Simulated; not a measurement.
{"formula": "LaAu", "space_group": "Pnma", "property": "relaxed structure and ground state", "method": {"name": "PBE", "program": "VASP 6.6.1", "in_general": "The crystal is relaxed with density functional theory in VASP, a plane-wave PAW code, using PBE, a GGA functional, with spin. DFT starts from a learned potential's guess (PET-MAD or PET-OMat) where that lies near the starting structure, and from the starting structure too where the guess goes far. A few collinear magnetic orders are tried wherever a moment survives, and the relaxation keeps the starting symmetry unless such an order lowers it. All this is at 0 K, for perfectly ordered crystals, without zero-point energy, spin–orbit coupling, a Hubbard U or long-range dispersion forces. VASP gives the energies, forces and stresses, and our own optimiser moves the atoms and the cell, with the stress corrected for the finite cutoff."}, "structure": {"cell": {"a": 7.64, "b": 4.907, "c": 5.957}, "sites": [["La", "4c", 0.1869, 0.25, 0.1434], ["Au", "4c", 0.0405, 0.25, 0.6504]], "relaxed_in": "PBE", "starting_structure": "a calculated one from the Materials Project", "before_relaxation": {"space_group": "Pnma", "cell": {"a": 7.651, "b": 4.894, "c": 5.885}, "sites": [["La", "4c", 0.1878, 0.25, 0.147], ["Au", "4c", 0.0399, 0.25, 0.6513]]}}, "values": {"volume_Å3_per_atom": 27.91, "density_g_per_cm3": 9.99, "formation_energy_eV_per_atom": -0.833, "band_gap_eV": 0.0, "magnetic_order": "none"}, "notes_on_the_results": {"notes": ["Relaxed LaAu: space group Pnma, 8 atoms in the primitive cell, 27.91 Å³ per atom, 9.99 g/cm³", "Neighbours: La has 7 Au (1 at 3.14, 4 at 3.22 and 2 at 3.25 Å) and 8 La (4 at 3.98, 2 at 4.03 and 2 at 4.13 Å). Au has 2 Au at 3.10 Å and 7 La (1 at 3.14, 4 at 3.22 and 2 at 3.25 Å).", "Formation energy: −0.833 eV per atom, from double hcp La (space group P6_3/mmc) and fcc Au (space group Fm-3m).", "Magnetism: no moments. No lower state came from starting with parallel spins.", "Band gap (PBE): none, so it is a metal. The density of states at the Fermi level, averaged over about 0.1 eV, is 0.78 per eV per atom."]}, "run_times": {"this_calculation": ["VASP, PBE single point, 4 runs (8 atoms): from 42 s (120 k-points, light settings) to 1.9 min (200 k-points) on 16 vCPUs, summing to 4.7 min.", "The learned potential PET-OMat, finite-difference Hessian to precondition DFT's relaxation (8 atoms): 11 s on 4 vCPUs (AMD EPYC).", "VASP, PBE relaxation (8 atoms, 90 k-points, 3 steps): 2.4 min on 16 vCPUs (Intel Xeon).", "VASP, PBE single point with band energies (8 atoms, 200 k-points, bands at 116 k-points): 6.8 min on 16 vCPUs (Intel Xeon).", "Together these used 3.7 vCPU-hours."]}}